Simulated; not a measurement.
{"formula": "ZrO2", "space_group": "P2_1/c", "property": "point defect", "of": {"defect": "interstitial Li"}, "method": {"name": "HSE06 supercell at one k-point, with the atoms held where r²SCAN left them after a search in PBEsol, and corrected for its size", "program": "VASP 6.6.1, with our DFT code for the band gap and the permittivities, and pydefect 0.10.1 for the correction"}, "notes": ["Charges from +1 to −1 were calculated, in a supercell of 72 atoms whose images lie 9.6 Å apart. There, at one mean-value k-point, away from Γ, VASP relaxed nine defect structures with PBEsol, and then, with r²SCAN, the best at each charge that the defect held. A relaxation stops, often at its first step in the second functional, once it is predicted to gain under 4 meV more in the first or 8 meV in the second, and that gain is counted. One that runs out of steps may have up to 50 meV left. The size correction (after Kumagai and Oba) uses a static permittivity of 17 to 23 by axis.", "Only its likeliest places were calculated, so a lower one may have been missed. Only the nearest neighbours are listed, so longer bonds may be left out.", "The remaining notes are on the crystal's structure and ground state.", "The gap in r²SCAN is typically 20 to 30% too narrow, by our tests."], "caution": "Some of these results are doubtful; see the notes after them.", "structure": {"cell": {"a": 5.154, "b": 5.226, "c": 5.331, "beta": 99.41}, "sites": [["Zr", "4e", 0.2239, 0.0421, 0.2903], ["O", "4e", 0.0503, 0.7573, 0.0222], ["O", "4e", 0.4311, 0.1671, 0.6554]], "relaxed_in": "r²SCAN", "starting_structure": "a calculated one from the Open Quantum Materials Database"}, "values": {"host_band_gap_eV": 5.21, "stable_charges": [1, 0], "further_charges_may_be_stable": true, "transition_levels": [{"charges": "+1/0", "above_valence_band_eV": null, "below_conduction_band_eV": null}]}, "ground_state": {"method": "r²SCAN", "program": "our DFT code", "energy_above_hull_meV_per_atom": 0, "magnetic_order": "none"}, "notes_on_the_results": {"notes": ["VASP then ran HSE06 on three of the defect's structures and on the perfect cell, with the atoms held. Those are the states that were stable in r²SCAN or might become so, and the hybrid hasn't tested any other charge. The valence-band top is the perfect cell's highest level, moved by r²SCAN's step from its k-point to the true top, and the gap of 5.2 eV is HSE06's by our DFT code.", "As the Fermi level rises through the gap, the defect's charge goes from +1 to 0. (+1/0) isn't settled: at a charge of 0, the study in r²SCAN, with self-interaction taken out, traps its electron, and the hybrid binds it less than that study does, and by under 0.6 eV if at all, on a structure from that study. It isn't known whether the defect can turn negative.", "Counting from the valence-band top, the study from r²SCAN's energies, in the same gap, has (+1/0) at 4.80 eV. That study's energy at a charge of 0 isn't plain r²SCAN's, whose self-interaction tends to spread a carrier. The trapped electron's energy is taken from its orbital, as calculated in the same structure without that carrier. Not all of that study's levels are settled.", "At a charge of +1, it has 4 O at 1.80 to 2.14 Å.", "With self-interaction taken out, the study in r²SCAN traps an electron 0.41 eV from the conduction-band bottom, at a charge of 0. Methods can differ by half an eV or more on such a carrier, even on one structure.", "These further numbers aren't settled. A state at a charge of 0 isn't counted, since a carrier is bound less than in r²SCAN with its self-interaction taken out. If it is counted, then by HSE06's own states, at +1 and 0, (+1/0) lies 0.18 eV below the conduction-band bottom.", "No starting structure put a second electron into the first one's distortion, so a state with two may lie lower than any here, which would deepen its level or add one.", "HSE06 often makes so wide a gap too narrow, by a few tenths of an eV or, in the widest, by over 2 eV, so levels may lie further from one edge or both than is given, and one just inside the true gap may be missed.", "The remaining notes are on the crystal's structure and ground state.", "The crystal's relaxation moved far from the starting structure."], "on_the_method": {"known_error": "This sort of defect wasn't checked systematically, but donors' levels deeper than 0.1 eV were 0.3 eV from measured ones on average, and anion vacancies' 0.5 eV."}}, "run_times": {"this_property": ["Our DFT code, r²SCAN single point (12 atoms, 72 k-points): 22 s on 4 vCPUs (Intel Xeon).", "Our DFT code, HSE06 single point with band energies (12 atoms, 40 k-points, bands at 3 k-points): 31 s on 16 vCPUs (AMD EPYC).", "Our DFT code, r²SCAN single point with band energies (12 atoms, 126 k-points, bands at 4 k-points): 12 s on 4 vCPUs (Intel Xeon).", "Our DFT code, r²SCAN DFPT Γ-point phonons, permittivity and Born charges with their ground state (12 atoms, 72 k-points, further k-points of its own for the field's response): 23 s on 16 vCPUs (AMD EPYC).", "pydefect, finite-size charge corrections, 18 runs: 2 to 5 s each on 4 vCPUs, summing to 52 s.", "Its runs, timed or not, include those on the perfect crystal, and the semilocal search for the defect's structures."]}}